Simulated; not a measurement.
{"formula": "C16H10F6N2O2Pd", "space_group": "P-1", "property": "electric field gradients and quadrupole couplings", "method": {"name": "r²SCAN+rVV10", "program": "dft", "known_error": "In our tests on 74 crystals, 83 quadrupole couplings of various elements lay typically 10% from the measured ones, and within 25% four times in five, though small ones can be far off."}, "notes": ["The gradients are for atoms at rest. Vzz is the tensor's principal value of largest size. A coupling is the size of eQVzz/h, for the isotope's tabulated quadrupole moment Q (Stone, IAEA, INDC(NDS)-0833, 2021). A site's number counts its element's sites in the structure's order.", "Our tests had no ²H, and no ¹⁴N in a molecule. Where water or a CH₃, NH₃ or NH₄ group turns, a measured coupling is an average, and can be far smaller.", "The remaining notes are on the crystal's structure and ground state.", "In a crystal of molecules, the gap in r²SCAN+rVV10 was typically 35 to 45% narrower than by G₀W₀ in our tests."], "caution": "Some of these results are doubtful; see the notes after them.", "values": {"sites": {"N1": {"Vzz_1e21_V_per_m2": -3.33, "asymmetry": 0.59, "Vzz_axis": "at 55° to its shortest bond (to C)", "isotope": "14N", "quadrupole_coupling_size_MHz": 1.65, "highest_NQR_line_MHz": 1.48}, "N2": {"Vzz_1e21_V_per_m2": -3.35, "asymmetry": 0.6, "Vzz_axis": "at 56° to its shortest bond (to C)", "isotope": "14N", "quadrupole_coupling_size_MHz": 1.66, "highest_NQR_line_MHz": 1.49}, "H1": {"Vzz_1e21_V_per_m2": 2.9, "asymmetry": 0.13, "isotope": "2H", "quadrupole_coupling_size_MHz": 0.201, "highest_NQR_line_MHz": 0.157}, "H2": {"Vzz_1e21_V_per_m2": 2.93, "asymmetry": 0.07, "isotope": "2H", "quadrupole_coupling_size_MHz": 0.202, "highest_NQR_line_MHz": 0.155}, "H3": {"Vzz_1e21_V_per_m2": 2.84, "asymmetry": 0.04, "isotope": "2H", "quadrupole_coupling_size_MHz": 0.196, "highest_NQR_line_MHz": 0.149}, "H4": {"Vzz_1e21_V_per_m2": 2.75, "asymmetry": 0.07, "isotope": "2H", "quadrupole_coupling_size_MHz": 0.19, "highest_NQR_line_MHz": 0.146}, "H5": {"Vzz_1e21_V_per_m2": 2.75, "asymmetry": 0.07, "isotope": "2H", "quadrupole_coupling_size_MHz": 0.19, "highest_NQR_line_MHz": 0.146}, "H6": {"Vzz_1e21_V_per_m2": 2.86, "asymmetry": 0.08, "isotope": "2H", "quadrupole_coupling_size_MHz": 0.198, "highest_NQR_line_MHz": 0.152}, "H7": {"Vzz_1e21_V_per_m2": 2.85, "asymmetry": 0.08, "isotope": "2H", "quadrupole_coupling_size_MHz": 0.197, "highest_NQR_line_MHz": 0.152}, "H8": {"Vzz_1e21_V_per_m2": 2.86, "asymmetry": 0.04, "isotope": "2H", "quadrupole_coupling_size_MHz": 0.197, "highest_NQR_line_MHz": 0.15}, "H9": {"Vzz_1e21_V_per_m2": 2.91, "asymmetry": 0.07, "isotope": "2H", "quadrupole_coupling_size_MHz": 0.201, "highest_NQR_line_MHz": 0.154}, "H10": {"Vzz_1e21_V_per_m2": 2.91, "asymmetry": 0.14, "isotope": "2H", "quadrupole_coupling_size_MHz": 0.201, "highest_NQR_line_MHz": 0.158}, "Pd1": {"Vzz_1e21_V_per_m2": null}, "Pd2": {"Vzz_1e21_V_per_m2": null}, "C1": {"Vzz_1e21_V_per_m2": -2.65, "asymmetry": 0.94}, "C2": {"Vzz_1e21_V_per_m2": 2.78, "asymmetry": 0.09}, "C3": {"Vzz_1e21_V_per_m2": -0.69, "asymmetry": 0.36}, "C4": {"Vzz_1e21_V_per_m2": -4.16, "asymmetry": 0.02}, "C5": {"Vzz_1e21_V_per_m2": -3.44, "asymmetry": 0.9}, "C6": {"Vzz_1e21_V_per_m2": -2.31, "asymmetry": 0.38}, "C7": {"Vzz_1e21_V_per_m2": 2.51, "asymmetry": 0.38}, "C8": {"Vzz_1e21_V_per_m2": 3.82, "asymmetry": 0.11}, "C9": {"Vzz_1e21_V_per_m2": -2.31, "asymmetry": 0.38}, "C10": {"Vzz_1e21_V_per_m2": 3.8, "asymmetry": 0.1}, "C11": {"Vzz_1e21_V_per_m2": -4.19, "asymmetry": 0.04}, "C12": {"Vzz_1e21_V_per_m2": -0.74, "asymmetry": 0.35}, "C13": {"Vzz_1e21_V_per_m2": -3.4, "asymmetry": 0.9}, "C14": {"Vzz_1e21_V_per_m2": 2.53, "asymmetry": 0.37}, "C15": {"Vzz_1e21_V_per_m2": -2.64, "asymmetry": 0.93}, "C16": {"Vzz_1e21_V_per_m2": 2.68, "asymmetry": 0.05}, "O1": {"Vzz_1e21_V_per_m2": 11.8, "asymmetry": 0.16, "isotope": "17O", "quadrupole_coupling_size_MHz": 7.29, "highest_NQR_line_MHz": 2.18}, "O2": {"Vzz_1e21_V_per_m2": 11.8, "asymmetry": 0.14, "isotope": "17O", "quadrupole_coupling_size_MHz": 7.3, "highest_NQR_line_MHz": 2.18}, "F1": {"Vzz_1e21_V_per_m2": 27.3, "asymmetry": 0.03}, "F2": {"Vzz_1e21_V_per_m2": 27.2, "asymmetry": 0.03}, "F3": {"Vzz_1e21_V_per_m2": 27.2, "asymmetry": 0.03}, "F4": {"Vzz_1e21_V_per_m2": 27.3, "asymmetry": 0.03}, "F5": {"Vzz_1e21_V_per_m2": 27.3, "asymmetry": 0.03}, "F6": {"Vzz_1e21_V_per_m2": 27.3, "asymmetry": 0.04}}}, "structure": {"cell": {"a": 4.888, "b": 9.667, "c": 16.136, "alpha": 99.66, "beta": 91.3, "gamma": 93.32}, "sites": [["N", "2i", 0.176, 0.902, 0.4233], ["N", "2i", 0.3102, 0.0683, 0.9286], ["H", "2i", 0.0705, 0.8436, 0.6731], ["H", "2i", 0.1293, 0.4233, 0.6223], ["H", "2i", 0.0971, 0.7806, 0.1921], ["H", "2i", 0.2469, 0.7149, 0.4627], ["H", "2i", 0.2548, 0.2728, 0.9827], ["H", "2i", 0.3266, 0.0461, 0.7115], ["H", "2i", 0.2153, 0.038, 0.2117], ["H", "2i", 0.4318, 0.3013, 0.7123], ["H", "2i", 0.3777, 0.6208, 0.0925], ["H", "2i", 0.5219, 0.772, 0.8106], ["Pd", "1a", 0, 0, 0], ["Pd", "1f", 0.5, 0, 0.5], ["C", "2i", 0.0191, 0.9698, 0.374], ["C", "2i", 0.0951, 0.3131, 0.6252], ["C", "2i", 0.0713, 0.1143, 0.3671], ["C", "2i", 0.1521, 0.5989, 0.8627], ["C", "2i", 0.1168, 0.7638, 0.4226], ["C", "2i", 0.1867, 0.758, 0.8877], ["C", "2i", 0.2033, 0.1041, 0.6743], ["C", "2i", 0.261, 0.245, 0.6747], ["C", "2i", 0.2821, 0.2016, 0.4048], ["C", "2i", 0.2642, 0.8223, 0.1587], ["C", "2i", 0.3116, 0.3509, 0.3867], ["C", "2i", 0.3907, 0.8311, 0.8546], ["C", "2i", 0.3756, 0.2076, 0.9385], ["C", "2i", 0.3283, 0.9648, 0.1694], ["C", "2i", 0.453, 0.9797, 0.8731], ["C", "2i", 0.4178, 0.7336, 0.1037], ["O", "2i", -0.0088, 0.1978, 0.058], ["O", "2i", 0.4724, 0.1792, 0.4564], ["F", "2i", 0.1099, 0.4435, 0.1604], ["F", "2i", 0.1542, 0.371, 0.3211], ["F", "2i", 0.2148, 0.5355, 0.9288], ["F", "2i", 0.3096, 0.5474, 0.7995], ["F", "2i", 0.2454, 0.4451, 0.4535], ["F", "2i", 0.4269, 0.6158, 0.6306]], "relaxed_in": "r²SCAN+rVV10", "starting_structure": "a measured one from the Crystallography Open Database"}, "ground_state": {"method": "r²SCAN+rVV10", "program": "dft", "energy_above_hull_meV_per_atom": 297, "magnetic_order": "none"}, "notes_on_the_results": {"notes": ["In 10²¹ V/m², Vzz comes out as −14.0 (asymmetry 0.48) at Pd1 and −13.9 (asymmetry 0.47) at Pd2. That isn't given as a value, since it's what is left of large parts that cancel, on which our codes have disagreed.", "By Löwdin's projections, N1's p orbital along the axis of Vzz holds 1.45 electrons, and the two across it 1.24 each on average; N2's p orbital along the axis of Vzz holds 1.45 electrons, and the two across it 1.24 each on average. These counts move charge from anions to cations, so they compare only between sites with like neighbours, and to about 0.03 electron. In our tests such counts followed large changes of a gradient, but not always those of about 10%.", "Where the asymmetry is near 1, Vzz's sign and axis say little.", "The remaining notes are on the crystal's structure and ground state.", "Its volume ends 9% smaller than in the measured structure from which it began. The calculation leaves out thermal and zero-point expansion."]}, "run_times": {"this_property": ["r²SCAN+rVV10 single point with electric field gradients (74 atoms, 56 k-points): 72 s on 16 vCPUs (Intel Xeon).", "r²SCAN+rVV10 single point (74 atoms, 56 k-points): 2.1 min on 16 vCPUs (Intel Xeon).", "Together these used 53 vCPU-minutes."]}}